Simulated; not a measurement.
{"formula": "CeFeH5", "space_group": "Immm", "property": "optical response and colour of a metal", "method": {"name": "r²SCAN", "program": "dft", "known_error": "In our tests on 21 metals, its reflectance near 633 nm missed the measured one by 4 percentage points in the median, but by 19 to 28 in copper, TiN and AuAl₂, and in an earlier test by 38 in VN."}, "notes": ["The spectrum is that of independent particles, without local fields or spin–orbit coupling. The free electrons' damping isn't calculated, but taken as 0.1 eV. The transitions between bands are smeared by 0.1 eV, and their lifetimes, which would smooth peaks and dips, are left out.", "A reflectance is a flat surface's at normal incidence, and the colour is that of its mirror reflection in daylight. They and ε are means over polarisations. The film is free-standing and has that mean ε, and the sunlight is AM1.5G. The sphere is far smaller than the wavelength, and a value for a range is a mean over photon energy.", "The lowest plasmon is taken as the first energy at which ε₁ rises through zero with an ε₂ under 2, or under 5 if that zero is sharp. The strongest peak of energy loss can lie far higher. Over 8 eV ε₁ often grazes zero, so the plasmon can be many eV wide, and another zero could have counted. Its energy hasn't been tested against measurement.", "The remaining notes are on the crystal's structure and ground state.", "r²SCAN leaves the 4f electron of trivalent Ce at the Fermi level, which can make an insulator a metal. A partly filled 4f shell has several states in r²SCAN, and a calculation can end in one that is up to 0.1 eV per atom above the lowest.", "r²SCAN can give a metal moments that are too large, or that the real one lacks, and can choose the wrong order."], "caution": "The crystal's structure or ground state is in some doubt; see the notes after the results.", "structure": {"cell": {"a": 3.64, "b": 4.776, "c": 6.659}, "sites": [["Ce", "2a", 0, 0, 0], ["Fe", "2c", 0.5, 0.5, 0], ["H", "2d", 0.5, 0, 0.5], ["H", "8l", 0, 0.2397, 0.3374]], "relaxed_in": "r²SCAN", "starting_structure": "a calculated one from the Alexandria database"}, "values": {"unscreened_plasma_energy_of_free_electrons_eV": 2.28, "least_unscreened_plasma_energy_over_polarisations_eV": 0.25, "polarisation_of_plasmon_and_onset": "along a", "lowest_plasmon_eV": 13.15, "interband_onset_eV": 0.66, "reflectance_percent": {"450 nm": 24, "550 nm": 25, "633 nm": 31, "650 nm": 31}, "permittivity_at_633_nm": {"ε1": 6.0, "ε2": 7.0}, "interband_ε2": {"0.5 eV": 0.56, "0.75 eV": 2.1, "1 eV": 2.1, "1.25 eV": 4.8, "1.5 eV": 6.5, "2 eV": 6.7, "3 eV": 5.2, "5 eV": 6.4}, "colour_CIELAB": {"L*": 58, "a*": 4, "b*": 3, "C*": 5}, "sunlight_absorbed_by_an_opaque_piece_percent": 68, "daylight_through_a_10_nm_film_percent": 55, "width_of_hyperbolic_range_eV": 0.74, "absorption_of_a_small_sphere_in_water_um2_per_um3": {"400 to 700 nm": 13, "700 to 1350 nm": 7.8}, "mean_interband_ε2_from_800_to_2500_nm": 3.3}, "ground_state": {"method": "r²SCAN", "program": "dft", "energy_above_hull_meV_per_atom": 32, "magnetic_order": "ferrimagnetic"}, "notes_on_the_results": {"notes": ["The free electrons' plasma energy is 2.28 eV (3.9 along a, 0.3 along b and 0.3 along c). The plasmon is given for light polarised along a, where the crystal conducts best. That polarisation's ε₁ first rises through zero at 1.18 eV, but with an ε₂ of 4.0 that is too damped to count as a plasmon. With such a loss a zero counts only if its width is under a fifth of its energy, and this one's width is 0.55 eV. The lowest zero that is sharp, or has little loss, is the plasmon at 13.15 eV.", "Up to 8 eV, the mean ε₂ of the transitions between bands has local peaks of 7.2 at 1.8 eV and 7.6 at 7.0 eV. For light polarised along a, the ε₂ of the transitions between bands first reaches 1 at 0.66 eV. A clear window, in which it stays under 1 just above the plasmon, is looked for only where the plasmon lies under 5 eV.", "At 633 nm, depending on the polarisation, it reflects 29% along a, 33% along b and 31% along c, a contrast of 4 points.", "Between 0.5 and 5 eV, a small sphere of it in water absorbs with its most prominent peak at 1.03 eV, where its cross-section for each volume is 13 μm² per μm³ and ε is −3.6 + 3.0i for the polarisation that absorbs most. By 5 eV that cross-section has risen further, to 32. The sphere's plasmon needs ε₁ near −3.5 and a small ε₂.", "From 0.3 eV, the lowest energy that is looked at, to 1.04 eV the crystal is hyperbolic: ε₁ is negative for one polarisation and positive for another, and in both larger in size than ε₂. The loss matters least at 0.55 eV, where ε is −40 + 9.5i along a, 15 + 1.2i along b and 11 + 0.89i along c. Its upper end is set by the negative ε₁, and just beyond it ε is −3.0 + 3.1i along a.", "These are the figures of the magnetic order that is given, and can change much with that order. The plasma energy and colour can be far off if the moments are false. Correlation, which makes the electrons of a narrow f band heavier, is left out, so the real plasma energies are probably lower. Its free electrons move almost only along one direction. Such a metal often opens a gap by a Peierls distortion, which needs a larger cell or less symmetry than the relaxation allows. Its magnetic order, with its orbitals, has less symmetry than the structure, and so adds to any difference between polarisations. Domains, or warmth, would average that part out. r²SCAN misplaces the f levels of Ce, so the transitions from or to them are unreliable.", "The remaining notes are on the crystal's structure and ground state.", "In its magnetic order, a distortion shifts atoms by up to 0.02 Å, which is averaged out in the structure that is given."]}, "run_times": {"this_property": ["r²SCAN single point with independent-particle optics (14 atoms, 1,024 k-points, 76 empty bands, k·p interpolation between the k-points, spin-polarised): 3.8 h on 16 vCPUs (Intel Xeon)."]}}